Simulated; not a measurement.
{"series": "on α-cristobalite SiO₂(101) with 4.9 single silanols per nm²: first AlL₃ binds at O–H and loses L as HL; and in this step the radical OH takes a hydrogen from the grafted group's L", "what_changes": "the ligand L", "about": "These values are gathered from the members' own records, and the series may have further members that aren't given here. A pair of members is compared in the methods that have both. The methods disagree on it if two put it in opposite orders, each by more than any stated margin, and it's otherwise too close to tell if one is within that margin. Signs are counted likewise. A percentage is null where the mean size is within the margin. Agreement between methods doesn't show that they're right.", "quantities": [{"quantity": "the largest rise on the whole way from the reactants to the products, any desorption included, in eV", "methods_and_checks": ["Plane-wave PAW DFT on slabs in VASP 6.6.1, with no zero-point terms. A learned potential proposed the structures, r²SCAN+rVV10 converged them, and any other method is a single point on those. This sort of step hasn't been checked against measurements. Where 17 of our saddles' energies from the gas were set against experiments, mostly for small molecules on silicon and metals, r²SCAN+rVV10 was off by 0.38 eV on average (70% of their mean size), and too low in 16. On the same structures the error was 0.30 eV (55%) in rev-vdW-DF2, 0.28 eV (51%) in RPBE. These checks, and any counts of repeated searches, are from calculations in our DFT code, another code. On our DFT code's structures for 81 cases, VASP's barriers and energies differed from that code's by a mean 0.016 eV in r²SCAN+rVV10 (1.4% of their mean size), by 0.009 eV or less in HSE06-D3(BJ) and RPBE (under 1%), and by 0.031 eV in rev-vdW-DF2 (3%). In the 38 quickest of 64 cases that were repeated whole, r²SCAN+rVV10's values differed by a median 0.013 eV (1%). But three of those searches ended with another path or site, and had values up to fourfold, or 1.5 eV, apart. RPBE has no dispersion term, so can put a state that dispersion binds, as it does a large adsorbed molecule, far too high. The methods' agreement is therefore also counted without it."], "members": [{"member": "Et", "note": "No saddle was found. Its radical was aimed by rule, with no wider search.", "r²SCAN+rVV10": 0.48, "HSE06-D3(BJ)": 0.44, "rev-vdW-DF2": 0.47, "RPBE": 0.23}, {"member": "Me", "note": "No saddle was found. Its radical was aimed by rule, with no wider search.", "r²SCAN+rVV10": 0.21, "HSE06-D3(BJ)": 0.17, "rev-vdW-DF2": 0.17, "RPBE": 0.01}], "agreement": {"margin": 0.03, "all methods but RPBE": {"on_each_member's_sign": {"agree": 2, "disagree": 0}, "on_each_pair's_order": {"agree": 1, "disagree": 0}}, "all methods": {"on_each_member's_sign": {"agree": 1, "disagree": 0, "too_close_to_tell": 1}, "on_each_pair's_order": {"agree": 1, "disagree": 0}}, "HSE06-D3(BJ) against r²SCAN+rVV10": {"on_each_member's_sign": {"agree": 2, "disagree": 0}, "on_each_pair's_order": {"agree": 1, "disagree": 0}, "mean_difference": -0.04, "mean_absolute_difference_as_percent_of_the_mean_size": 11.6, "mean_absolute_difference_in_changes_between_members_as_percent_of_their_mean_size": 0.0}, "rev-vdW-DF2 against r²SCAN+rVV10": {"on_each_member's_sign": {"agree": 2, "disagree": 0}, "on_each_pair's_order": {"agree": 1, "disagree": 0}, "mean_difference": -0.025, "mean_absolute_difference_as_percent_of_the_mean_size": 7.2, "mean_absolute_difference_in_changes_between_members_as_percent_of_their_mean_size": 11.1}, "RPBE against r²SCAN+rVV10": {"on_each_member's_sign": {"agree": 1, "disagree": 0, "too_close_to_tell": 1}, "on_each_pair's_order": {"agree": 1, "disagree": 0}, "mean_difference": -0.225, "mean_absolute_difference_as_percent_of_the_mean_size": 65.2, "mean_absolute_difference_in_changes_between_members_as_percent_of_their_mean_size": 18.5}}}, {"quantity": "the reaction energy, in eV", "methods_and_checks": ["Plane-wave PAW DFT on slabs in VASP 6.6.1, with no zero-point terms. A learned potential proposed the structures, r²SCAN+rVV10 converged them, and any other method is a single point on those. This sort of step hasn't been checked against measurements. Where 17 of our saddles' energies from the gas were set against experiments, mostly for small molecules on silicon and metals, r²SCAN+rVV10 was off by 0.38 eV on average (70% of their mean size), and too low in 16. On the same structures the error was 0.30 eV (55%) in rev-vdW-DF2, 0.28 eV (51%) in RPBE. These checks, and any counts of repeated searches, are from calculations in our DFT code, another code. On our DFT code's structures for 81 cases, VASP's barriers and energies differed from that code's by a mean 0.016 eV in r²SCAN+rVV10 (1.4% of their mean size), by 0.009 eV or less in HSE06-D3(BJ) and RPBE (under 1%), and by 0.031 eV in rev-vdW-DF2 (3%). In the 38 quickest of 64 cases that were repeated whole, r²SCAN+rVV10's values differed by a median 0.013 eV (1%). But three of those searches ended with another path or site, and had values up to fourfold, or 1.5 eV, apart. RPBE has no dispersion term, so can put a state that dispersion binds, as it does a large adsorbed molecule, far too high. The methods' agreement is therefore also counted without it."], "members": [{"member": "Et", "note": "Its radical was aimed by rule, with no wider search.", "r²SCAN+rVV10": -1.01, "HSE06-D3(BJ)": -0.95, "rev-vdW-DF2": -1.1, "RPBE": -1.01}, {"member": "Me", "note": "Its radical was aimed by rule, with no wider search.", "r²SCAN+rVV10": -0.89, "HSE06-D3(BJ)": -0.84, "rev-vdW-DF2": -0.97, "RPBE": -0.91}], "agreement": {"margin": 0.03, "all methods but RPBE": {"on_each_member's_sign": {"agree": 2, "disagree": 0}, "on_each_pair's_order": {"agree": 1, "disagree": 0}}, "all methods": {"on_each_member's_sign": {"agree": 2, "disagree": 0}, "on_each_pair's_order": {"agree": 1, "disagree": 0}}, "HSE06-D3(BJ) against r²SCAN+rVV10": {"on_each_member's_sign": {"agree": 2, "disagree": 0}, "on_each_pair's_order": {"agree": 1, "disagree": 0}, "mean_difference": 0.055, "mean_absolute_difference_as_percent_of_the_mean_size": 5.8, "mean_absolute_difference_in_changes_between_members_as_percent_of_their_mean_size": 8.3}, "rev-vdW-DF2 against r²SCAN+rVV10": {"on_each_member's_sign": {"agree": 2, "disagree": 0}, "on_each_pair's_order": {"agree": 1, "disagree": 0}, "mean_difference": -0.085, "mean_absolute_difference_as_percent_of_the_mean_size": 8.9, "mean_absolute_difference_in_changes_between_members_as_percent_of_their_mean_size": 8.3}, "RPBE against r²SCAN+rVV10": {"on_each_member's_sign": {"agree": 2, "disagree": 0}, "on_each_pair's_order": {"agree": 1, "disagree": 0}, "mean_difference": -0.01, "mean_absolute_difference_as_percent_of_the_mean_size": 1.1, "mean_absolute_difference_in_changes_between_members_as_percent_of_their_mean_size": 16.7}}}]}